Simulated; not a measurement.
{"formula": "Li2PbMoCl8", "space_group": "P-1", "property": "band gap", "method": {"name": "HSE06, without phonons or spin–orbit coupling", "program": "dft", "known_error": "In our one test on a magnet of a 4d or 5d metal HSE06's gap was about 2 eV wider than the measured one, and in 44 magnetic insulators of 3d metals it missed by 0.7 eV on average."}, "notes": ["Whether the gap is direct is judged in the zone of the magnetic cell, which is twice as large as the crystal's primitive cell and folds its bands.", "Spin–orbit coupling, which is left out, may narrow this gap.", "In our tests on 186 insulators with lead, it took 0.3 eV off the gap in the median, and up to 1.4.", "An atomic sphere holds only a third to three quarters of a 4d or 5d ion's spin.", "The remaining notes are on the crystal's structure and ground state.", "r²SCAN+U+rVV10 can choose the wrong magnetic order, or give one to a crystal that really has none."], "caution": "The crystal's structure or ground state is in some doubt; see the notes after the results.", "structure": {"cell": {"a": 6.168, "b": 6.381, "c": 8.129, "alpha": 69.62, "beta": 90, "gamma": 80}, "sites": [["Li", "2i", 0.4614, 0.3384, 0.1864], ["Pb", "1a", 0, 0, 0], ["Mo", "1b", 0, 0, 0.5], ["Cl", "2i", 0.0822, 0.271, 0.2162], ["Cl", "2i", 0.1327, 0.2226, 0.6456], ["Cl", "2i", 0.3564, 0.7783, 0.5271], ["Cl", "2i", 0.4297, 0.7313, 0.068]], "relaxed_in": "r²SCAN+U+rVV10 (U = 2.7 eV on Mo)", "starting_structure": "a calculated one from the Alexandria database"}, "values": {"band_gap_eV": 1.5, "gap_type": "indirect", "least_direct_gap_eV": 1.55, "band_gap_with_spin_orbit_eV": null, "sizes_of_the_largest_moments_within_atomic_spheres_μB": {"Mo": 1.38}}, "ground_state": {"method": "r²SCAN+U+rVV10", "program": "dft", "energy_above_hull_meV_per_atom": 51, "band_gap_eV": 1.0, "band_gap_with_spin_orbit_eV": 0.99, "magnetic_order": "antiferromagnetic"}, "notes_on_the_results": {"notes": ["HSE06 with spin–orbit coupling isn't set up here for magnets. The change that the coupling makes in r²SCAN+U+rVV10 would leave a gap of 1.49 eV, but what it does to this partly filled shell there needn't hold in HSE06.", "The remaining notes are on the crystal's structure and ground state.", "The gap in r²SCAN+U+rVV10 may be too narrow, but a U on Mo or W can also open a gap in a crystal that is really a metal."]}, "run_times": {"this_property": ["HSE06 single point with band energies, 2 runs (24 atoms, 12 k-points, bands at 8 k-points, spin-polarised): 95 s to 2.3 min each on 16 vCPUs (Intel Xeon).", "PBEsol+U single point, 2 runs (24 atoms, 9 k-points, spin-polarised): 10 to 14 s each on 4 vCPUs (Intel Xeon).", "PBEsol+U search for the lowest filling of the orbitals (24 atoms, 9 k-points, spin-polarised, light settings): 73 s on 4 vCPUs (Intel Xeon).", "Together these used 68 vCPU-minutes."]}}